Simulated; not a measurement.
{"formula": "Sr2CoMoO6", "space_group": "Fm-3m", "property": "effective masses", "method": {"name": "r²SCAN+U without spin–orbit coupling or phonons, as the bare bands' conductivity masses, averaged over each edge's carriers at 300 K", "program": "The DFT code and BoltzTraP2 26.3.1"}, "notes": ["The distance to the next band is the least at one k-point, among the states within 0.1 eV of the edge.", "The masses are averaged over magnetic domains.", "The moments are held in their order, which a real crystal may have lost at 300 K. Another order, even of nearly the same energy, can halve or double a heavy mass.", "These masses can depend strongly on the U, and with the same U two codes differed by a quarter in one of our tests. Real carriers in such a crystal may hop as small polarons, which are left out.", "The remaining notes are on the crystal's structure and ground state.", "In our tests on oxides, the gap in r²SCAN with a U missed measured ones by 0.5 eV on average, and was about as often too wide as too narrow.", "r²SCAN+U can choose the wrong magnetic order, or give one to a crystal that really has none."], "caution": "Some of these results are doubtful; see the notes after them.", "structure": {"cell": {"a": 7.918}, "sites": [["Sr", "8c", 0.25, 0.25, 0.25], ["Co", "4a", 0, 0, 0], ["Mo", "4b", 0.5, 0.5, 0.5], ["O", "24e", 0.259, 0, 0]], "relaxed_in": "r²SCAN+U (U = 2.3 eV on Co and 2.7 eV on Mo)", "starting_structure": "a calculated one from the Materials Project"}, "values": {"electron_mass_mₑ": 1.9, "electron_density_of_states_mass_mₑ": 1.7, "effective_density_of_conduction_states_at_300_K_per_cm3": 5.7e+19, "distance_to_the_next_conduction_band_of_its_spin_eV": 0.32, "hole_mass_mₑ": 4.9, "hole_density_of_states_mass_mₑ": 9.4, "effective_density_of_valence_states_at_300_K_per_cm3": 7.2e+20, "distance_to_the_next_valence_band_of_its_spin_eV": 0.0}, "ground_state": {"method": "r²SCAN+U", "program": "dft", "energy_above_hull_meV_per_atom": 9, "magnetic_order": "antiferromagnetic"}, "notes_on_the_results": {"notes": ["The magnetic cell is twice as large as the crystal's primitive cell. That folds the bands, so the next band can be the same one, brought from another wavevector.", "The remaining notes are on the crystal's structure and ground state.", "The crystal lies 9 meV per atom above another structure of this formula, one from the Materials Project in space group I4/m."], "on_the_method": {"known_error": "We have no test on magnets or on bands as narrow as its holes', whose masses depend strongly on the functional and the U, and whose real carriers often hop as small polarons."}}, "run_times": {"this_property": ["r²SCAN+U single point with band energies, 5 runs (20 atoms, 200 k-points, spin-polarised): from 37 s (bands at 69 k-points) to 81 s (bands at 320 k-points) on 16 vCPUs (AMD EPYC), summing to 4.9 min.", "BoltzTraP2, band interpolation and Boltzmann transport (20 atoms, 8 bands, 453 irreducible k-points): 9 s on 4 vCPUs (AMD EPYC).", "Together these used 78 vCPU-minutes."]}}